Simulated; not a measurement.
{"formula": "Ni8ZnGe2", "space_group": "C2/m", "property": "orbital make-up of the electronic states", "method": {"name": "r²SCAN, with Löwdin's projections of the states", "program": "our DFT code", "known_error": "In our tests on 61 crystals, our DFT code and VASP agreed within 0.05 eV on a centre and 1 point on a share nine times in ten, but another choice of orbitals often changes a share by 10 to 60% of itself, and typically moves a centre by 0.1 eV, or by 0.3 for an early metal's d and 0.7 for a metal's p."}, "notes": ["Our DFT code projects the states on free atoms' orbitals, made orthogonal by Löwdin's method, and our own script averages over energy, so counts and shares are approximate.", "A shell's centre is the mean energy of the middle 80% of its filled states, over all its element's atoms, and its marks are the means around their 10% and 90% points. Its count includes its share of the bonds, so a formally empty shell has one too.", "In our tests against measurement (in arXiv:1505.05245 and arXiv:2007.11150), r²SCAN put the d states of Zn and Cd 1.6 to 3.2 eV too high.", "Energies are from the Fermi level, and states are counted down to −12 eV, or −17 for Zn 3d, Ge 4s and Ge 4p. A shell may have gaps between its marks, so its centre is a mean and needn't be a level. Weight in a distant band can pull a mark far out, and the centre too.", "Densities of states are of both spins, and are converged to about 5%, except beside narrow peaks and in dips. Those at the Fermi level are averaged over about 0.1 eV, so beside a steep edge they take in its tail.", "The rest of the states lies in shells that aren't named, such as most elements' outer s, or in no orbital, as between the atoms. Most metals' empty p shells aren't projected on, so their neighbours' counts and shares take in part of that weight."], "structure": {"cell": {"a": 12.72, "b": 3.618, "c": 5.686, "beta": 109.02}, "sites": [["Ni", "4i", 0.0921, 0, 0.4641], ["Ni", "4i", 0.1758, 0, 0.9187], ["Ni", "4i", 0.3507, 0, 0.7841], ["Ni", "4i", 0.4626, 0, 0.271], ["Zn", "2a", 0, 0, 0], ["Ge", "4i", 0.2865, 0, 0.3316]], "relaxed_in": "r²SCAN", "starting_structure": "a calculated one from the Alexandria database"}, "values": {"filled_shells": {"Ni 3d": {"electrons_per_atom": 8.9, "centre_eV": -1.89, "lower_mark_eV": -3.7, "upper_mark_eV": -0.5}, "Zn 3d": {"electrons_per_atom": 10.0, "centre_eV": -7.29, "lower_mark_eV": -7.4, "upper_mark_eV": -6.7}, "Ge 4s": {"electrons_per_atom": 1.5, "centre_eV": -9.95, "lower_mark_eV": -12.2, "upper_mark_eV": -4.6}, "Ge 4p": {"electrons_per_atom": 3.1, "centre_eV": -4.81, "lower_mark_eV": -7.7, "upper_mark_eV": -1.9}}, "states_at_the_fermi_level_per_eV_per_atom": 0.67, "mean_states_per_eV_per_atom_in_ranges_from_the_fermi_level": {"−1.5 to 0 eV": 1.91, "−0.3 to 0 eV": 1.05, "0 to 0.3 eV": 0.65, "0 to 1.5 eV": 0.42}, "shares_at_the_fermi_level_percent": {"Ni 3d": 82, "Ge 4p": 6, "Ge 4s": 2, "the rest": 10}, "states_at_the_fermi_level_per_eV_per_atom_of_its_element": {"Ni 3d": 0.76, "Zn 3d": 0.014, "Ge 4s": 0.07, "Ge 4p": 0.23}}, "ground_state": {"method": "r²SCAN", "program": "our DFT code", "energy_above_hull_meV_per_atom": 80, "magnetic_order": "none"}, "notes_on_the_results": {"notes": ["Within 1.5 eV of the Fermi level the density of states, per eV and atom and averaged over about 0.1 eV, is highest (2.76) at −1.10 eV. Within 1.5 eV of the Fermi level it is lowest (0.27) at +1.30 eV."]}, "run_times": {"this_property": ["Our DFT code, r²SCAN single point with density of states (11 atoms, 700 k-points, 4,332-point k-mesh for the density of states): 1.8 min on 16 vCPUs (Intel Xeon)."]}}